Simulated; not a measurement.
{"formula": "KBaCrO4", "space_group": "Pnma", "property": "a calculation that gave no result", "of": {"calculation": "magnetocrystalline anisotropy", "settings": {"functional": "r2SCAN", "self-consistent": false}}, "method": {"name": "magnetocrystalline anisotropy, for the crystal as relaxed in r²SCAN+U (U = 1 eV on Cr)", "program": "dft"}, "notes": ["The remaining notes are on the crystal's structure and ground state.", "r²SCAN+U can choose the wrong magnetic order, or give one to a crystal that really has none."], "caution": "The crystal's structure or ground state is in some doubt; see the notes after the results.", "structure": {"cell": {"a": 7.755, "b": 5.822, "c": 10.368}, "sites": [["K", "4c", 0.1597, 0.25, 0.0807], ["Ba", "4c", 0.4894, 0.25, 0.8066], ["Cr", "4c", 0.2321, 0.25, 0.4189], ["O", "4c", 0.0138, 0.25, 0.4238], ["O", "4c", 0.3011, 0.25, 0.5751], ["O", "8d", 0.1946, 0.5134, 0.8407]], "relaxed_in": "r²SCAN+U (U = 1 eV on Cr)", "starting_structure": "a guess, made by putting other elements into another crystal's structure, and relaxing or resizing it with learned potentials"}, "ground_state": {"method": "r²SCAN+U", "program": "dft", "energy_above_hull_meV_per_atom": 0, "magnetic_order": "ferromagnetic", "kind_of_order_is_decided_in_this_method": false}, "notes_on_the_results": {"notes": ["The anisotropy is not settled, since the spins' response to spin–orbit coupling comes out unstable. An unstable response may be the method's fault, or the calculated collinear order may be no minimum.", "The remaining notes are on the crystal's structure and ground state.", "The magnetic order is undecided, since the lowest states are too close to rank with confidence.", "The gap depends on the order: in r²SCAN+U and on the same k-points, another state, with opposed spins and no net moment, has a gap that is 0.30 eV wider.", "In our tests on oxides of tetravalent or pentavalent Cr, so narrow a gap in r²SCAN with a U was typically a quarter of HSE06's. So it may be several times too narrow, though the only one that we could set against measurement was too wide."]}, "run_times": {"this_calculation": ["r²SCAN single point with force-theorem magnetic anisotropy, stopped by an error, 3 runs (28 atoms, 54 k-points, spin-polarised): 95 s to 2.8 min each on 16 vCPUs (Intel Xeon), summing to 6.2 min."]}}